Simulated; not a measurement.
{"reaction": "[InHCl2]2 → 2 InHCl2", "what": "Splitting the dimer of dichlorohydridoindium, in the gas", "about": "Each species is calculated as one uncharged molecule in vacuum, in its lowest form found, whatever its form in a real solid, liquid or vapour. Molecules are chosen to fill series, and some have never been made.", "series": ["Splitting the dimer of MHCl2, in the gas", "Splitting the dimer of InCl2Z, in the gas"], "method": {"program": "The DFT code, in Gaussian basis sets, with all electrons and scalar relativity (X2C).", "structures": "Shapes, conformers and spins were searched with the learned potential OrbMol-v2. The lowest few of each spin were then relaxed in PBE0-D3(BJ), which also gave the harmonic vibrations. That used x2c-TZVPPall on C and H, and the energies' basis on other atoms.", "energies": "Single points on those structures, each with a search for lower electronic states, in x2c-TZVPPall (quadruple zeta from K on) with added diffuse functions, and with no counterpoise correction. Open shells are unrestricted, and so is a singlet where that lowers it. Each species has the spin that is lowest in ωB97M-V, which is the main method. ωB97M(2) is a double hybrid.", "CCSD(T)": "On restricted Hartree–Fock orbitals, in x2c-TZVPPall, plus MP2's change on going to x2c-QZVPPall with added diffuse functions. Hf to Hg instead have cc-pwCVTZ-PP and cc-pwCVQZ-PP, with core potentials. The valence is correlated, with any shells just under it, and the rest is frozen. It isn't extrapolated to a complete basis.", "thermal_terms": "An ideal gas at 1 bar, of rigid rotors with PBE0-D3(BJ)'s unscaled harmonic vibrations. The entropy of modes under about 100 cm⁻¹ is damped by Grimme's formula. Only one conformer counts, so entropies and free energies of floppy molecules are rough. All the methods share these terms, and the spin–orbit shift.", "charges_and_bond_orders": "Intrinsic charges and spin populations come from the DFT code's own form of intrinsic atomic orbitals, and bond orders are Wiberg–Mayer indices in similar orbitals.", "spin_orbit_coupling": "Its shift is that of self-consistent two-component PBE0, in a triple-zeta basis with spin–orbit core potentials on heavy atoms. A light degenerate radical has its first-order lowering instead, and a free F, Cl or Br atom has its hydride's shift plus that lowering (an atom's from the DFT code's built-in PBE atom)."}, "check_against_measurements": "This reaction counts as unchecked, as the check had too few cases like it. On 20 measured enthalpies of splitting dimers (halides of Li, Na, K, Al, Ga, In, Sn and Fe, and Al2Me6), ωB97M-V is off by a mean of 5 kJ/mol (3.1%), and passes the marks that were set beforehand.", "check_of_the_search": "Of 139 random reactions that were searched again, with 2.5 times the effort and other random starts, 0 of 263 species and 2 of 32 saddles came out over 4 kJ/mol lower. The largest fall in a barrier was 41 kJ/mol (13%). The reaction enthalpies moved by a mean of 0.1 kJ/mol (0.04%). That leaves out 1 whose repeat hadn't ended.", "products_less_reactants": {"enthalpy_at_298_K_kJ_per_mol": {"ωB97M-V": 127.6, "PBE0-D3(BJ)": 124.3, "r²SCAN-D4": 129.8, "ωB97M(2)": 130.0, "CCSD(T)": 127.9}, "agreement": "The 5 values agree on its sign. They span 6 kJ/mol, or 5% of ωB97M-V's.", "its_parts_kJ_per_mol": {"ωB97M-V electronic energy": 133.4, "spin–orbit shift": -0.3, "PBE0-D3(BJ) zero-point energy": -3.6, "heating to 298 K": -1.9}, "PBE0-D3(BJ)_entropy_at_298_K_J_per_mol_K": 170, "ωB97M-V_Gibbs_energy_at_1_bar_kJ_per_mol": {"298 K": 77, "500 K": 40, "700 K": 4}, "D3(BJ)_dispersion's_part_of_PBE0's_value_kJ_per_mol": 15.1}, "ceilings_on_the_rate": {"method": "A rough ceiling, as no path was searched: the equilibrium constant, times the rate at which the two products would rejoin if every collision of hard spheres 5 Å across did so, and at most kT/h. A barrier to rejoining, a change of spin or the need to line up makes the real rate lower, perhaps by powers of ten. It's the forward rate alone, in the high-pressure limit, so a small molecule at a reactor's pressure can be far slower, and a surface far faster. The rates aren't checked against measurements, and an error of 10 kJ/mol changes one 8-fold at 300 °C. The methods share their entropies, whose error can be tenfold too, and isn't in the spread.", "200 °C": {"log10_of_the_rate_per_s": {"ωB97M-V": 4.3, "PBE0-D3(BJ)": 4.7, "r²SCAN-D4": 4.1, "ωB97M(2)": 4.0, "CCSD(T)": 4.3}, "spread_across_methods_in_powers_of_ten": 0.6, "in_ωB97M-V": {"set_by": "the products' parting", "ΔH_kJ_per_mol": 125, "log10_of_the_prefactor_of_exp(−ΔH/RT)_per_s": 18.1}}, "300 °C": {"log10_of_the_rate_per_s": {"ωB97M-V": 6.8, "PBE0-D3(BJ)": 7.1, "r²SCAN-D4": 6.6, "ωB97M(2)": 6.6, "CCSD(T)": 6.8}, "spread_across_methods_in_powers_of_ten": 0.5, "in_ωB97M-V": {"set_by": "the products' parting", "ΔH_kJ_per_mol": 123, "log10_of_the_prefactor_of_exp(−ΔH/RT)_per_s": 18.0}}, "400 °C": {"log10_of_the_rate_per_s": {"ωB97M-V": 8.5, "PBE0-D3(BJ)": 8.8, "r²SCAN-D4": 8.4, "ωB97M(2)": 8.3, "CCSD(T)": 8.5}, "spread_across_methods_in_powers_of_ten": 0.4, "in_ωB97M-V": {"set_by": "the products' parting", "ΔH_kJ_per_mol": 122, "log10_of_the_prefactor_of_exp(−ΔH/RT)_per_s": 18.0}}}, "species": [{"species": "[InHCl2]2", "name": "dichlorohydridoindium dimer", "formula": "H2Cl4In2", "spin": "singlet", "starts_relaxed": {"by the learned potential": 48, "by DFT, until clearly higher": 6}, "in_PBE0-D3(BJ)": {"bonds_to_the_centre": [{"ligand": "H", "count": 2, "distances_Å": {"In–H": 1.692}, "bond_order": 0.9, "relaxed_force_constant_N_per_m": 215, "ligand's_intrinsic_charge_e": -0.15}, {"ligand": "Cl", "count": 2, "distances_Å": {"In–Cl": 2.313}, "bond_order": 0.9, "relaxed_force_constant_N_per_m": 212, "ligand's_intrinsic_charge_e": -0.38}, {"ligand": "Cl", "count": 2, "binds": "bridging", "distances_Å": {"In–Cl": [2.525, 2.526]}, "sum_of_those_bonds'_orders": 1.03, "ligand's_intrinsic_charge_e": -0.31}], "angles_degrees": {"Cl–In–Cl": [88, 103], "Cl–In–H": [111, 112, 131]}, "distance_between_the_centres_Å": 3.647, "bond_order_between_the_centres": 0.03, "centre's_charge_e": {"intrinsic": 0.84, "Bader": 1.46}, "dipole_moment_D": 0.06, "highest_filled_level_eV": -8.91, "orbital_gap_eV": 7.14, "zero_point_energy_kJ_per_mol": 46.3, "entropy_at_298_K_J_per_mol_K": 455, "strongest_harmonic_infrared_bands_[cm⁻¹,km/mol]": [[244, 182], [252, 44], [364, 130], [449, 219], [1917, 153]], "atoms_Å": "In 0.000 0.000 0.000; H 1.257 -0.136 -1.125; Cl -0.266 1.423 1.805; Cl -0.659 -2.254 0.928; In -2.895 -2.205 -0.244; H -4.174 -2.107 0.860; Cl -2.573 -3.595 -2.065; Cl -2.257 0.071 -1.134"}}, {"species": "InHCl2", "name": "dichlorohydridoindium", "formula": "HCl2In", "spin": "singlet", "starts_relaxed": {"by the learned potential": 16, "by DFT, until clearly higher": 3}, "in_PBE0-D3(BJ)": {"bonds_to_the_centre": [{"ligand": "H", "count": 1, "distances_Å": {"In–H": 1.695}, "bond_order": 0.89, "relaxed_force_constant_N_per_m": 211, "ligand's_intrinsic_charge_e": -0.16}, {"ligand": "Cl", "count": 2, "distances_Å": {"In–Cl": 2.314}, "bond_order": 0.92, "relaxed_force_constant_N_per_m": 215, "ligand's_intrinsic_charge_e": -0.38}], "angles_degrees": {"Cl–In–Cl": [112], "Cl–In–H": [124]}, "centre's_charge_e": {"intrinsic": 0.91, "Bader": 1.44}, "dipole_moment_D": 2.55, "highest_filled_level_eV": -8.94, "orbital_gap_eV": 6.95, "zero_point_energy_kJ_per_mol": 21.4, "entropy_at_298_K_J_per_mol_K": 312, "strongest_harmonic_infrared_bands_[cm⁻¹,km/mol]": [[360, 161], [378, 42], [465, 40], [1901, 87]], "atoms_Å": "In 0.000 0.000 0.000; H -1.133 -0.720 -1.036; Cl 2.252 -0.532 0.026; Cl -0.516 1.632 1.557"}}], "notes_on_the_results": {"remarks": ["The dimer is bridged by 2 Cl."]}, "run_times": ["search over shapes, conformers and spins, with the learned potential OrbMol-v2, 2 runs (4 to 8 atoms): 15 to 62 s each on 4 vCPUs (AMD EPYC).", "PBE0-D3(BJ) relaxations and vibrations, in the DFT code (8 atoms): 861 s on 8 vCPUs (AMD EPYC).", "single points in four functionals, with PBE0's charges and bond orders, in the DFT code (8 atoms): 97 s on 8 vCPUs (AMD EPYC).", "PBE0-D3(BJ) relaxations and vibrations, in the DFT code (4 atoms): 104 s on 4 vCPUs (AMD EPYC).", "single points in four functionals, with PBE0's charges and bond orders, in the DFT code (4 atoms): 60 s on 4 vCPUs (AMD EPYC).", "PBE0 single points without and with spin–orbit coupling, in the DFT code, 2 runs (4 to 8 atoms): 7 to 22 s each on 4 vCPUs (AMD EPYC).", "CCSD(T) in a triple-zeta basis, and MP2 in a quadruple-zeta one, in the DFT code (8 atoms): 95 s on 16 vCPUs (AMD EPYC).", "CCSD(T) in a triple-zeta basis, and MP2 in a quadruple-zeta one, in the DFT code (4 atoms): 13 s on 8 vCPUs (AMD EPYC)."]}